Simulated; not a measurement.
{"formula": "BaYAgTe3", "space_group": "Cmcm", "property": "effective masses", "method": {"name": "r²SCAN+rVV10 without spin–orbit coupling or phonons, as the bare bands' conductivity masses, averaged over each edge's carriers at 300 K", "program": "The DFT code and BoltzTraP2 26.3.1", "known_error": "In our tests against HSE06 with spin–orbit coupling, r²SCAN's mean masses were 8% off for the electrons of 12 semiconductors and 13% off for the holes of nine, which were mostly too light."}, "notes": ["A carrier's mass is the harmonic mean over directions.", "The distance to the next band is the least at one k-point, among the states within 0.1 eV of the edge.", "Spin–orbit coupling on its heavy atoms can change the masses markedly.", "Coordinates of k are in the reciprocal axes of the conventional cell.", "The remaining notes are on the crystal's structure and ground state.", "r²SCAN+rVV10 puts Cu's and Ag's filled d levels too high, so such a compound's gap is typically 0.6 to 1.1 eV too narrow, and can close.", "With spin–orbit coupling a gap in r²SCAN+rVV10 is usually too narrow, so it needn't be nearer the real one than the gap without."], "structure": {"cell": {"a": 4.505, "b": 14.955, "c": 11.417}, "sites": [["Ag", "4c", 0, 0.4683, 0.25], ["Ba", "4c", 0, 0.7551, 0.25], ["Y", "4a", 0, 0, 0], ["Te", "4c", 0, 0.0797, 0.25], ["Te", "8f", 0, 0.3608, 0.0509]], "relaxed_in": "r²SCAN+rVV10", "starting_structure": "a measured one from the Crystallography Open Database"}, "values": {"electron_mass_mₑ": 0.59, "electron_masses_by_direction_mₑ": {"along a": 0.33, "along b": 0.95, "along c": 1.0}, "electron_density_of_states_mass_mₑ": 0.68, "effective_density_of_conduction_states_at_300_K_per_cm3": 1.4e+19, "conduction_bottom_at": "zone-boundary point k = (0, 1, 0)", "distance_to_the_next_conduction_band_eV": 0.22, "hole_mass_mₑ": 0.45, "hole_masses_by_direction_mₑ": {"along a": 0.27, "along c": 0.63, "along b": 0.77}, "hole_density_of_states_mass_mₑ": 0.5, "effective_density_of_valence_states_at_300_K_per_cm3": 9e+18, "valence_top_at": "Γ", "distance_to_the_next_valence_band_eV": 0.0}, "ground_state": {"method": "r²SCAN+rVV10", "program": "dft", "energy_above_hull_meV_per_atom": 0, "magnetic_order": "none"}, "run_times": {"this_property": ["r²SCAN+rVV10 single point with band energies, 6 runs (12 atoms, 24 k-points): from 8 s (bands at 34 k-points) to 26 s (bands at 320 k-points) on 16 vCPUs (AMD EPYC), summing to 1.9 min.", "BoltzTraP2, band interpolation and Boltzmann transport (12 atoms, 6 bands, 612 irreducible k-points): 17 s on 4 vCPUs (AMD EPYC).", "Together these used 31 vCPU-minutes."]}}